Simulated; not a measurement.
{"formula": "Fe3NiAl4", "space_group": "P4/mmm", "property": "optical response and colour of a metal", "method": {"name": "r²SCAN", "program": "dft", "known_error": "In our tests on 21 metals, its reflectance near 633 nm missed the measured one by 4 percentage points in the median, but by 19 to 28 in copper, TiN and AuAl₂, and in an earlier test by 38 in VN."}, "notes": ["The spectrum is that of independent particles, without local fields or spin–orbit coupling. The free electrons' damping isn't calculated, but taken as 0.1 eV. The transitions between bands are smeared by 0.1 eV, and their lifetimes, which would smooth peaks and dips, are left out.", "A reflectance is a flat surface's at normal incidence, and the colour is that of its mirror reflection in daylight. They and ε are means over polarisations. The film is free-standing and has that mean ε, and the sunlight is AM1.5G. The sphere is far smaller than the wavelength, and a value for a range is a mean over photon energy. The dip is the lowest clear local minimum from 390 to 750 nm, and its place is only rough.", "These are the figures of the magnetic order that is given, and can change much with that order. The plasma energy and colour can be far off if the moments are false.", "The lowest plasmon is taken as the first energy at which ε₁ rises through zero with an ε₂ under 2, or under 5 if that zero is sharp. The strongest peak of energy loss can lie far higher. Over 8 eV ε₁ often grazes zero, so the plasmon can be many eV wide, and another zero could have counted. Its energy hasn't been tested against measurement.", "The remaining notes are on the crystal's structure and ground state.", "r²SCAN puts the magnetic metals Cr, Fe and Co too low in energy beside many of their compounds, so one that has been made can seem unstable, most of all where that element is among its competing phases.", "r²SCAN can give a metal moments that are too large, or that the real one lacks, and can choose the wrong order."], "caution": "The crystal's structure or ground state is in some doubt; see the notes after the results.", "values": {"unscreened_plasma_energy_of_free_electrons_eV": 3.18, "least_unscreened_plasma_energy_over_polarisations_eV": 2.97, "polarisation_of_plasmon_and_onset": "none, as they are those of the mean ε", "lowest_plasmon_eV": 18.19, "interband_onset_eV": null, "reflectance_percent": {"450 nm": 47, "550 nm": 51, "633 nm": 56, "650 nm": 56}, "permittivity_at_633_nm": {"ε1": -2.1, "ε2": 21}, "dip_in_reflectance": {"wavelength_nm": 460, "reflectance_percent": 46}, "interband_ε2": {"0.5 eV": 75, "0.75 eV": 64, "1 eV": 42, "1.25 eV": 30, "1.5 eV": 24, "2 eV": 20, "3 eV": 15, "5 eV": 11}, "plasmonic_quality_−ε1/ε2_at_633_nm": 0.1, "colour_CIELAB": {"L*": 77, "a*": 3, "b*": 4, "C*": 5}, "sunlight_absorbed_by_an_opaque_piece_percent": 43, "daylight_through_a_10_nm_film_percent": 27, "width_of_hyperbolic_range_eV": 0.0, "absorption_of_a_small_sphere_in_water_um2_per_um3": {"400 to 700 nm": 15, "700 to 1350 nm": 5.0}, "mean_interband_ε2_from_800_to_2500_nm": 46}, "structure": {"cell": {"a": 2.669, "c": 14.122}, "sites": [["Fe", "1a", 0, 0, 0], ["Fe", "2g", 0, 0, 0.2581], ["Ni", "1b", 0, 0, 0.5], ["Al", "2h", 0.5, 0.5, 0.1291], ["Al", "2h", 0.5, 0.5, 0.387]], "relaxed_in": "r²SCAN", "starting_structure": "a calculated one from the Alexandria database"}, "ground_state": {"method": "r²SCAN", "program": "dft", "energy_above_hull_meV_per_atom": 28, "magnetic_order": "ferrimagnetic"}, "notes_on_the_results": {"notes": ["The free electrons' plasma energy is 3.18 eV (3.3 across c and 3.0 along c). The mean ε₁ first rises through zero at 0.36 eV, but with an ε₂ of 79 that is too damped to count as a plasmon. The lowest zero that is sharp, or has little loss, is the plasmon at 18.19 eV.", "Up to 8 eV, the mean ε₂ of the transitions between bands has local peaks of 77 at 0.6 eV and 12 at 5.3 eV. It is already over 1 at 0.3 eV, the lowest energy that is looked at, so no onset is given. A clear window, in which it stays under 1 just above the plasmon, is looked for only where the plasmon lies under 5 eV.", "At 633 nm, depending on the polarisation, it reflects 55% across c and 58% along c, a contrast of 4 points by the unrounded values.", "Between 0.5 and 5 eV, a small sphere of it in water absorbs with its most prominent peak at 3.87 eV, where its cross-section for each volume is 41 μm² per μm³ and ε is −1.7 + 7.2i for the polarisation that absorbs most. The sphere's plasmon needs ε₁ near −3.5 and a small ε₂.", "From 2.79 eV to 4.01 eV, ε₁ is negative for one polarisation and positive for another, and that is the widest of several such stretches. But to count as hyperbolic it has to be larger in size than ε₂ in both, and no such range is 0.05 eV wide. Within that stretch it comes nearest at 3.89 eV, where ε is 1.7 + 9.0i across c and −1.4 + 7.2i along c.", "The remaining notes are on the crystal's structure and ground state.", "The crystal's relaxation moved far from the starting structure.", "Against the structure on which the magnetic orders were first compared, the lowest one's relaxation strains the crystal by up to 8.6%."]}, "run_times": {"this_property": ["r²SCAN single point with independent-particle optics (8 atoms, 900 k-points, 450-point k-mesh for the optics, 94 bands, k·p interpolation between the k-points, spin-polarised): 2.2 min on 4 vCPUs (AMD EPYC)."]}}